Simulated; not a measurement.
{"formula": "SnTa2O6", "space_group": "C2/c", "property": "point defect", "of": {"defect": "Ti on Ta's site"}, "method": {"name": "r²SCAN supercell at one k-point, searched from several starting structures in PBEsol, corrected for its size, and set against HSE06's band edges", "program": "VASP 6.6.1, with our DFT code for the band edges and the permittivity, and pydefect 0.10.1 for the correction", "known_error": "Twenty-four acceptors' levels were 0.26 eV from measured ones on average, and mostly too deep; formation energies were 0.5 eV off for Schottky and Frenkel pairs, nearly all in halides, and a like calculation of neutral oxygen vacancies was 0.8 eV off."}, "notes": ["Charges from +1 to −2 were calculated, in a supercell of 72 atoms whose images lie 10.4 Å apart. There, at one mean-value k-point, away from Γ, VASP relaxed ten defect structures with PBEsol, and then, with r²SCAN, the best at each charge that the defect held. A relaxation stops, often at its first step in the second functional, once it is predicted to gain under 4 meV more in the first or 8 meV in the second, and that gain is counted. One that runs out of steps may have up to 50 meV left. The size correction (after Kumagai and Oba) uses a static permittivity of 21 to 123 by axis.", "Where Ti has a partly filled d or f shell, its levels are less sure, since r²SCAN misplaces such a shell.", "Only the nearest neighbours are listed, so longer bonds may be left out. In such a compound of Ta, HSE06's gap may be too wide as well as too narrow, and the levels' depths err with it. The edges' error also passes into the formation energies of charged states, and of those with a shallow or localised carrier.", "The remaining notes are on the crystal's structure and ground state.", "The gap in r²SCAN is typically 20 to 30% too narrow, by our tests."], "caution": "Some of these results are doubtful; see the notes after them.", "structure": {"cell": {"a": 17.264, "b": 4.87, "c": 5.556, "beta": 91.38}, "sites": [["Sn", "4e", 0, 0.2289, 0.25], ["Ta", "8f", 0.1699, 0.2434, 0.6635], ["O", "8f", 0.073, 0.08, 0.5945], ["O", "8f", 0.1442, 0.4594, 0.928], ["O", "8f", 0.2188, 0.062, 0.3515]], "relaxed_in": "r²SCAN", "starting_structure": "a calculated one from the Materials Project"}, "values": {"host_band_gap_eV": 3.03, "stable_charges": [-1, -2], "further_charges_may_be_stable": true, "transition_levels": [{"charges": "-1/-2", "above_valence_band_eV": 2.48, "below_conduction_band_eV": 0.55}], "formation_energy_with_fermi_level_at_valence_band_top_eV": {"-1": 1.76, "-2": 4.24}, "formation_energy_with_fermi_level_in_mid_gap_eV": 0.24, "growth_for_these_energies": {"favours_the_defect": "most", "chemical_potentials_from_elements_at_0_K_eV": {"Ti": -4.37, "Ta": -3.93}, "in_equilibrium_with": ["solid SnO₂ from the Materials Project", "solid TiO₂ from the Materials Project"]}, "unpaired_electrons": {"-1": 0, "-2": 1}}, "ground_state": {"method": "r²SCAN", "program": "our DFT code", "energy_above_hull_meV_per_atom": 0, "magnetic_order": "none"}, "notes_on_the_results": {"notes": ["Aligned by the mean electrostatic potential, HSE06's valence-band top lies 0.29 eV below r²SCAN's, and its conduction-band bottom 0.33 eV above r²SCAN's, whose gap is 2.42 eV with the supercell's settings. These values leave out spin–orbit coupling, which narrows the ground state's gap by 0.05 eV. Unless it is said below, a deep level stays put while those edges move, so its depth changes by that edge's shift.", "It isn't known whether the defect can turn positive.", "At a charge of −1, it has 6 O at 1.83 to 2.19 Å, where Ta had 6 O at 1.87 to 2.15 Å. At a charge of −2, with one unpaired electron and 64% of the atoms' spin on one Ti, it has 6 O at 1.89 to 2.19 Å, where Ta had 6 O at 1.87 to 2.15 Å. At a charge of 0 the defect has the localised hole. 44% of its orbital is on one Sn, with 14% in all on two O nearby. The Sn's 4 bonds to O, of 2.15 to 2.45 Å, shorten by between 0.11 and 0.18 Å. The Sn moves 0.22 Å relative to those neighbours.", "The following capture's numbers are only for information, and aren't settled, since the energy of one of its two charges isn't. At a charge of 0 the defect can capture an electron from the conduction-band bottom, which frees 2.57 eV. The atoms then move, by 2.7 amu^½ Å in mass-weighted distance, and give 0.79 eV to phonons, so the emission peaks at 1.78 eV. Of that relaxation, 0.28 eV is the correction for the cell's size, mostly for the ions' polarisation beyond it. The motion and its forces are only those within the cell. By the forces that set off that motion, the phonons' mean energy is 61 meV, and so the Huang–Rhys factor is 13. That makes the band 0.52 eV wide at half its height in the cold, and 0.57 eV at 300 K. The two states' parabolas cross 1.00 eV up, which is the classical barrier to capture without light. Any error in HSE06's gap passes into these energies.", "A hole traps itself beside it by 0.47 eV, and in the perfect crystal by 0.38 eV, so the defect hardly binds it, and the energy and levels at a charge of 0 aren't counted.", "These numbers aren't settled, and are only for information. With the Fermi level at the valence-band top, the formation energy came out at 3.83 eV at a charge of +1 and 1.29 eV at 0. A localised carrier's energy is from an orbital of the distorted cell without it, and moves with its band edge from r²SCAN to HSE06. Counted from the valence-band top, the runs put the level (0/−1) at 0.47 eV.", "O₂ is taken as no richer than at 1000 K and 1 bar, and all else is at 0 K. With the Fermi level less than 1.27 eV below the conduction-band bottom its energy is below zero, so it would form until it had pushed the Fermi level back.", "The remaining notes are on the crystal's structure and ground state.", "The crystal's relaxation began in space group Cc with 18 atoms in the primitive cell, and ended within 0.03 Å of the higher symmetry of space group C2/c."]}, "run_times": {"this_property": ["Our DFT code, r²SCAN single point (18 atoms, 36 k-points): 8 s on 4 vCPUs (AMD EPYC).", "Our DFT code, HSE06 single point with band energies (18 atoms, 36 k-points, bands at 3 k-points): 67 s on 16 vCPUs (AMD EPYC).", "Our DFT code, r²SCAN single point with band energies (18 atoms, 100 k-points, bands at 4 k-points): 13 s on 4 vCPUs (AMD EPYC).", "Our DFT code, r²SCAN DFPT Γ-point phonons, permittivity and Born charges with their ground state (18 atoms, 72 k-points, further k-points of its own for the field's response): 49 s on 16 vCPUs (AMD EPYC).", "pydefect, finite-size charge corrections, 15 runs: 2 to 3 s each on 4 vCPUs (AMD EPYC), summing to 36 s.", "Its runs, timed or not, include those on the perfect crystal, and any on an element, but not those behind its hull of competing phases."]}}